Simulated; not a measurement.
{"material": "amorphous Al₁O₁.₂₉N₀.₁₄ on monolayer MoSe₂", "family": "amorphous insulators on monolayer channels", "design": {"channel": "MoSe2", "host": "Al", "guest": null, "share": 0.4, "nitrogen": 0.1}, "what": "one periodic stack of amorphous Al₁O₁.₂₉N₀.₁₄ and monolayer MoSe₂, with two interfaces", "formula": "Al61Mo12H8N9O82Se24", "method": "A stack is periodic, with one perfect trigonal prismatic sheet of 12 formula units between the two faces of a film of the insulator. The film was melted and quenched alone by the learned potential PET-MAD, with every mass set to 25 u, and four hydrogens on each face, which extra anions balance (two H₂O in an oxide). Restraints kept it within 21 Å, the anions apart, and each hydrogen on an anion near its face. That potential, with D3's dispersion, laid the sheet on the film and set the stack's height. Then r²SCAN+rVV10 relaxed its atoms for up to about eight steps at Γ, and r²SCAN at one other k-point lined up the sheet and the film's middle by the potentials at their atoms. The insulator's edges are medians over 6 cells of the glass alone, which PET-MAD quenched and r²SCAN relaxed. They are from PBE0 with 1/ε∞ of exact exchange, in one snapshot of PET-MAD's zero-point and 300 K vibrations. The sheet is cut from the 2H crystal, as r²SCAN+rVV10 relaxes that. Its edges are the free sheet's in HSE06, each moved as spin–orbit coupling moves r²SCAN's. The code is our DFT code, but for the crystal, the spin–orbit shifts and the glass's ε∞, which are VASP's.", "check_against_measurements": {"summary": "This method failed its check, against 20 barriers for holes by photoemission on MoS₂ and WS₂ of one or more layers. A change of insulator was 1.31 eV off (root mean square), where 0.5 was allowed and predicting no change gives 1.28. The values were 1.0 eV off, and the worst, one each of TiO₂ and ZnO, 2.5 eV. Three changes of channel on silica were 0.95 eV off, against 0.57. Six conduction edges by internal photoemission were from 0.4 eV too low to 1.4 eV too high. These figures are from before hydrogen was tethered to the anions in the melt. The channel's gap, which the barrier for electrons subtracts, is unchecked, as are the density, the permittivity and the bonds.", "properties": {}}, "caveats": ["The barriers rest on the dipoles of the film's faces, which the potential and the assumed amount of hydrogen set, and the standard errors leave that out. The potential feels no long-range field, and nothing keeps a film unpolarised. So a stack's barriers are for the film's middle, between faces whose own can differ by 2 eV. An insulator that is grown on a sheet may meet it quite differently, and its screening of the sheet's gap isn't included.", "A stack has a gap if r²SCAN gives it over 0.3 eV at its one k-point. The others are averaged in, and the mean is unsound if they are the majority.", "By our own rule, a cell is partly crystallised if its cations' strongest Bragg peak is over half a perfect crystal's. Glassy ones have 0.15 to 0.4 of it, and some lie between.", "The hybrid's gaps of these glasses can miss those of real films by about 2 eV either way. Silica's is 9.9 eV against a measured 8.9 (Afanas'ev and Stesmans, 2000).", "The quick quench leaves defects in some films, such as molecules of water, or silicon with under four anions."], "this_stack": {"electron_barrier_ev": 1.483, "hole_barrier_ev": 3.198, "r2scan_gap_at_one_k_point_ev": 1.524}, "mean_of_all_stacks": {"electron_barrier_ev": 1.577, "hole_barrier_ev": 3.103, "percent_with_a_gap": 100.0}, "partly_crystallised": false, "strongest_bragg_peak_of_the_cations": 0.201, "closest_pair_across_without_hydrogen": {"atoms": "Se–O", "angstrom": 3.13}, "hydrogens_on_no_anion": 0, "oxygens_with_two_or_more_hydrogens": 0, "quench_ps": 14.4, "structure_from_learned_potential": {"lattice_angstrom": [[11.46, 0.0, 0.0], [-5.73, 9.924, 0.0], [0.0, 0.0, 25.672]], "sites_fractional": [["Mo", 0.1575, 0.6268, 0.0727], ["Se", 0.8226, 0.2931, 0.0081], ["Se", 0.8253, 0.2935, 0.1374], ["Mo", 0.324, 0.9585, 0.0737], ["Se", 0.99, 0.6268, 0.0086], ["Se", 0.991, 0.6259, 0.1378], ["Mo", 0.1563, 0.1259, 0.0726], ["Se", 0.8239, 0.7919, 0.011], ["Se", 0.8231, 0.7934, 0.1377], ["Mo", 0.3246, 0.4603, 0.0721], ["Se", 0.9899, 0.1254, 0.0075], ["Se", 0.9893, 0.1258, 0.1364], ["Mo", 0.4905, 0.7923, 0.073], ["Se", 0.1572, 0.46, 0.0077], ["Se", 0.1575, 0.4604, 0.1358], ["Mo", 0.4908, 0.2933, 0.0734], ["Se", 0.1576, 0.9584, 0.0089], ["Se", 0.1576, 0.9607, 0.1381], ["Mo", 0.6558, 0.6247, 0.0736], ["Se", 0.3245, 0.2924, 0.008], ["Se", 0.3224, 0.2936, 0.1369], ["Mo", 0.8227, 0.9599, 0.0729], ["Se", 0.4918, 0.6268, 0.008], ["Se", 0.4894, 0.6257, 0.1375], ["Mo", 0.6578, 0.1265, 0.0734], ["Se", 0.3242, 0.7928, 0.009], ["Se", 0.3239, 0.7918, 0.1375], ["Mo", 0.8239, 0.4598, 0.0731], ["Se", 0.4905, 0.1259, 0.0097], ["Se", 0.4905, 0.1262, 0.1381], ["Mo", 0.9913, 0.7925, 0.0739], ["Se", 0.6566, 0.4589, 0.0087], ["Se", 0.6574, 0.4591, 0.1381], ["Mo", 0.9898, 0.2925, 0.0721], ["Se", 0.6567, 0.9604, 0.0082], ["Se", 0.6566, 0.9596, 0.1377], ["Al", 0.708, 0.6075, 0.4889], ["O", 0.9072, 0.4909, 0.5153], ["Al", 0.4162, 0.3198, 0.2975], ["O", 0.9427, 0.8419, 0.3676], ["Al", 0.4112, 0.153, 0.7031], ["Al", 0.5761, 0.4943, 0.3676], ["Al", 0.2066, 0.0627, 0.7975], ["N", 0.3556, 0.6492, 0.265], ["O", 0.4715, 0.6676, 0.854], ["Al", 0.9089, 0.6033, 0.5658], ["O", 0.1168, 0.299, 0.3953], ["Al", 0.6033, 0.3837, 0.6296], ["O", 0.9263, 0.0427, 0.7374], ["O", 0.5323, 0.4699, 0.5931], ["Al", 0.744, 0.3705, 0.4814], ["Al", 0.364, 0.8458, 0.6716], ["Al", 0.4758, 0.5532, 0.8124], ["O", 0.3008, 0.3589, 0.4596], ["Al", 0.2812, 0.0074, 0.2794], ["O", 0.0292, 0.1194, 0.3196], ["O", 0.8962, 0.6226, 0.8128], ["O", 0.0661, 0.2761, 0.2406], ["Al", 0.5213, 0.6699, 0.4302], ["O", 0.8221, 0.2114, 0.7811], ["N", 0.5477, 0.7579, 0.5812], ["N", 0.056, 0.6895, 0.7141], ["Al", 0.4995, 0.5921, 0.5573], ["O", 0.8532, 0.354, 0.8718], ["O", 0.6738, 0.8235, 0.4106], ["O", 0.8971, 0.3118, 0.344], ["N", 0.5933, 0.4767, 0.293], ["O", 0.6477, 0.4388, 0.4905], ["Al", 0.7414, 0.2062, 0.5627], ["O", 0.7014, 0.6041, 0.4098], ["O", 0.5387, 0.9249, 0.6711], ["O", 0.3317, 0.0376, 0.8275], ["O", 0.808, 0.1849, 0.6728], ["Al", 0.2082, 0.3376, 0.5223], ["Al", 0.1273, 0.6197, 0.6659], ["O", 0.6366, 0.6153, 0.7834], ["Al", 0.3475, 0.7762, 0.4778], ["O", 0.328, 0.4675, 0.5616], ["Al", 0.6077, 0.8216, 0.6453], ["Al", 0.0701, 0.5413, 0.4874], ["O", 0.8994, 0.2236, 0.5553], ["Al", 0.9199, 0.0982, 0.5267], ["O", 0.1616, 0.7589, 0.8346], ["O", 0.7887, 0.6546, 0.555], ["Al", 0.7249, 0.275, 0.7516], ["Al", 0.8688, 0.3666, 0.6535], ["O", 0.416, 0.3815, 0.8268], ["O", 0.0866, 0.9507, 0.8638], ["O", 0.3313, 0.9096, 0.2475], ["O", 0.8553, 0.7844, 0.4737], ["N", 0.2871, 0.1665, 0.2687], ["O", 0.6177, 0.0722, 0.8635], ["O", 0.3599, 0.6396, 0.4491], ["Al", 0.8698, 0.5861, 0.6935], ["O", 0.7774, 0.9192, 0.6532], ["O", 0.6912, 0.5146, 0.8685], ["Al", 0.8057, 0.7812, 0.4095], ["Al", 0.9295, 0.8919, 0.7418], ["O", 0.7831, 0.3548, 0.4161], ["Al", 0.1645, 0.2082, 0.4353], ["O", 0.2013, 0.6888, 0.5182], ["O", 0.6082, 0.0491, 0.3893], ["O", 0.8435, 0.7339, 0.7094], ["O", 0.5508, 0.6748, 0.6883], ["O", 0.435, 0.097, 0.4374], ["Al", 0.6329, 0.1083, 0.6534], ["Al", 0.0708, 0.0012, 0.3442], ["O", 0.366, 0.0388, 0.3424], ["Al", 0.0151, 0.7428, 0.3273], ["N", 0.2153, 0.7829, 0.6286], ["O", 0.5143, 0.2404, 0.8948], ["O", 0.6576, 0.2015, 0.5037], ["O", 0.5789, 0.1739, 0.7094], ["O", 0.6322, 0.0415, 0.5856], ["O", 0.9608, 0.9851, 0.5627], ["N", 0.8977, 0.0955, 0.8532], ["Al", 0.4848, 0.0547, 0.4955], ["O", 0.0938, 0.9098, 0.7586], ["Al", 0.2717, 0.3138, 0.7748], ["Al", 0.6829, 0.9732, 0.4375], ["O", 0.3966, 0.8103, 0.3476], ["O", 0.19, 0.0964, 0.3964], ["Al", 0.9744, 0.2125, 0.3587], ["Al", 0.0494, 0.7359, 0.781], ["O", 0.3002, 0.671, 0.6935], ["Al", 0.3473, 0.5501, 0.3203], ["O", 0.4322, 0.2619, 0.6488], ["Al", 0.3577, 0.3569, 0.611], ["Al", 0.1685, 0.2317, 0.2732], ["O", 0.1432, 0.172, 0.8097], ["Al", 0.3755, 0.5712, 0.6997], ["O", 0.2932, 0.418, 0.6635], ["O", 0.307, 0.3873, 0.3], ["O", 0.8875, 0.5769, 0.3366], ["O", 0.1299, 0.4289, 0.4874], ["N", 0.7054, 0.2979, 0.6142], ["O", 0.0385, 0.7763, 0.5506], ["O", 0.3443, 0.9399, 0.9137], ["O", 0.3267, 0.9709, 0.6988], ["Al", 0.2313, 0.461, 0.4286], ["Al", 0.6662, 0.6308, 0.7152], ["O", 0.5655, 0.6279, 0.4913], ["Al", 0.4638, 0.0791, 0.878], ["Al", 0.8742, 0.0756, 0.6775], ["O", 0.2294, 0.5382, 0.3669], ["Al", 0.2249, 0.689, 0.3796], ["O", 0.4638, 0.3154, 0.3661], ["O", 0.8389, 0.4203, 0.7151], ["O", 0.4757, 0.572, 0.3705], ["O", 0.1038, 0.9081, 0.2977], ["Al", 0.2109, 0.8208, 0.5607], ["O", 0.0715, 0.1713, 0.4918], ["Al", 0.8064, 0.189, 0.8511], ["O", 0.9249, 0.5556, 0.6288], ["Al", 0.1176, 0.334, 0.6785], ["O", 0.0333, 0.1759, 0.6472], ["Al", 0.5482, 0.3567, 0.8478], ["Al", 0.9273, 0.9537, 0.8599], ["O", 0.057, 0.5689, 0.4187], ["O", 0.3173, 0.1913, 0.7473], ["O", 0.6816, 0.505, 0.6811], ["Al", 0.9824, 0.1697, 0.7886], ["Al", 0.9168, 0.8259, 0.5379], ["O", 0.1117, 0.3087, 0.7459], ["O", 0.0951, 0.9667, 0.6519], ["Al", 0.3672, 0.1495, 0.3901], ["O", 0.0536, 0.4386, 0.6572], ["Al", 0.2137, 0.9117, 0.8734], ["Al", 0.0897, 0.081, 0.6105], ["O", 0.8426, 0.1132, 0.4051], ["O", 0.2192, 0.2227, 0.5767], ["Al", 0.6101, 0.9071, 0.542], ["O", 0.663, 0.3408, 0.8007], ["O", 0.8064, 0.7886, 0.8903], ["O", 0.3615, 0.4987, 0.7604], ["Al", 0.4252, 0.9545, 0.3856], ["O", 0.1529, 0.7152, 0.3228], ["Al", 0.7731, 0.6768, 0.8331], ["O", 0.2817, 0.826, 0.4251], ["O", 0.7633, 0.9815, 0.5009], ["O", 0.861, 0.8427, 0.8036], ["N", 0.5223, 0.9135, 0.4816], ["Al", 0.1497, 0.8666, 0.6804], ["Al", 0.8029, 0.4561, 0.8433], ["Al", 0.9223, 0.4719, 0.3737], ["Al", 0.7563, 0.2029, 0.3868], ["O", 0.3455, 0.9646, 0.5357], ["Al", 0.3209, 0.7796, 0.284], ["H", 0.6749, 0.4668, 0.2848], ["H", 0.1033, 0.3585, 0.2211], ["H", 0.3416, 0.6092, 0.2289], ["H", 0.602, 0.5519, 0.2693], ["H", 0.6044, 0.9822, 0.8605], ["H", 0.2279, 0.7308, 0.8337], ["H", 0.4719, 0.6606, 0.8912], ["H", 0.7923, 0.7613, 0.9264]]}, "structure_after_r2scan": {"lattice_angstrom": [[11.46, 0.0, 0.0], [-5.73, 9.924, 0.0], [0.0, 0.0, 25.672]], "sites_fractional": [["Mo", 0.1725, 0.6065, 0.0745], ["Se", 0.8379, 0.272, 0.0104], ["Se", 0.8396, 0.2726, 0.1401], ["Mo", 0.3392, 0.9394, 0.0754], ["Se", 0.0048, 0.6063, 0.0104], ["Se", 0.0066, 0.6052, 0.1403], ["Mo", 0.1714, 0.1055, 0.0752], ["Se", 0.839, 0.7716, 0.0131], ["Se", 0.8383, 0.7718, 0.1408], ["Mo", 0.3388, 0.439, 0.0742], ["Se", 0.0043, 0.1044, 0.0103], ["Se", 0.0057, 0.1062, 0.1402], ["Mo", 0.5053, 0.7722, 0.0752], ["Se", 0.1714, 0.4388, 0.0096], ["Se", 0.1729, 0.4402, 0.1385], ["Mo", 0.5056, 0.2723, 0.0751], ["Se", 0.1716, 0.9383, 0.011], ["Se", 0.1732, 0.9404, 0.1404], ["Mo", 0.671, 0.6038, 0.0759], ["Se", 0.3387, 0.2713, 0.0098], ["Se", 0.3386, 0.2737, 0.1392], ["Mo", 0.8384, 0.9396, 0.076], ["Se", 0.5065, 0.6061, 0.0101], ["Se", 0.504, 0.6044, 0.1398], ["Mo", 0.6722, 0.106, 0.0757], ["Se", 0.3397, 0.7734, 0.0101], ["Se", 0.3386, 0.7725, 0.1395], ["Mo", 0.8387, 0.4389, 0.0754], ["Se", 0.5061, 0.1058, 0.011], ["Se", 0.5051, 0.1059, 0.1404], ["Mo", 0.0064, 0.7723, 0.0763], ["Se", 0.6719, 0.4384, 0.0103], ["Se", 0.6718, 0.4376, 0.1405], ["Mo", 0.005, 0.2718, 0.0749], ["Se", 0.6724, 0.9396, 0.0107], ["Se", 0.6709, 0.9387, 0.1405], ["Al", 0.7039, 0.6117, 0.4868], ["O", 0.9022, 0.4954, 0.5144], ["Al", 0.4158, 0.3239, 0.2954], ["O", 0.9403, 0.8441, 0.367], ["Al", 0.4069, 0.1571, 0.7026], ["Al", 0.5745, 0.4991, 0.3662], ["Al", 0.2034, 0.0674, 0.7979], ["N", 0.3567, 0.6547, 0.2644], ["O", 0.4712, 0.6698, 0.855], ["Al", 0.9034, 0.6075, 0.5652], ["O", 0.1112, 0.303, 0.3929], ["Al", 0.5993, 0.3879, 0.6295], ["O", 0.923, 0.0482, 0.7373], ["O", 0.5283, 0.4737, 0.5925], ["Al", 0.7394, 0.3746, 0.4799], ["Al", 0.3602, 0.8499, 0.671], ["Al", 0.4732, 0.5564, 0.8124], ["O", 0.2951, 0.3633, 0.4578], ["Al", 0.2786, 0.0109, 0.2783], ["O", 0.0261, 0.1187, 0.3187], ["O", 0.8922, 0.6276, 0.8126], ["O", 0.0589, 0.2889, 0.2504], ["Al", 0.5161, 0.6738, 0.4292], ["O", 0.8183, 0.2164, 0.7811], ["N", 0.5465, 0.7634, 0.58], ["N", 0.052, 0.6942, 0.7136], ["Al", 0.4969, 0.5968, 0.5563], ["O", 0.8491, 0.3586, 0.8716], ["O", 0.6684, 0.8266, 0.4097], ["O", 0.8922, 0.316, 0.3419], ["N", 0.5925, 0.4819, 0.2915], ["O", 0.643, 0.4428, 0.4882], ["Al", 0.7376, 0.2113, 0.562], ["O", 0.6995, 0.6092, 0.4087], ["O", 0.5349, 0.9301, 0.6703], ["O", 0.3297, 0.0439, 0.8278], ["O", 0.8042, 0.1895, 0.6723], ["Al", 0.2041, 0.3431, 0.5207], ["Al", 0.1239, 0.6243, 0.6658], ["O", 0.6342, 0.6219, 0.7832], ["Al", 0.3421, 0.7805, 0.4768], ["O", 0.3249, 0.4722, 0.5602], ["Al", 0.6044, 0.8261, 0.6446], ["Al", 0.0653, 0.5457, 0.4866], ["O", 0.896, 0.2296, 0.554], ["Al", 0.9162, 0.1039, 0.5254], ["O", 0.1597, 0.7655, 0.8331], ["O", 0.783, 0.6584, 0.5534], ["Al", 0.7209, 0.2799, 0.7519], ["Al", 0.8639, 0.3716, 0.6532], ["O", 0.4127, 0.3847, 0.8266], ["O", 0.0849, 0.9564, 0.8632], ["O", 0.3304, 0.9142, 0.2466], ["O", 0.8508, 0.7903, 0.4727], ["N", 0.2827, 0.1696, 0.2683], ["O", 0.615, 0.0766, 0.8646], ["O", 0.3545, 0.6443, 0.4474], ["Al", 0.8661, 0.5912, 0.6935], ["O", 0.7737, 0.9236, 0.6534], ["O", 0.6871, 0.5197, 0.8686], ["Al", 0.8022, 0.7865, 0.4083], ["Al", 0.9258, 0.8974, 0.7421], ["O", 0.7824, 0.3583, 0.4155], ["Al", 0.1587, 0.2126, 0.4333], ["O", 0.1959, 0.6941, 0.5171], ["O", 0.6058, 0.0546, 0.3891], ["O", 0.8402, 0.7396, 0.7094], ["O", 0.5471, 0.6794, 0.6877], ["O", 0.4302, 0.1, 0.4366], ["Al", 0.6292, 0.1136, 0.6527], ["Al", 0.0686, 0.0028, 0.3434], ["O", 0.3635, 0.0432, 0.3417], ["Al", 0.0129, 0.7454, 0.3264], ["N", 0.2109, 0.7863, 0.6282], ["O", 0.5111, 0.2445, 0.8959], ["O", 0.6531, 0.2066, 0.5032], ["O", 0.575, 0.1789, 0.7094], ["O", 0.6293, 0.0465, 0.5846], ["O", 0.9558, 0.9903, 0.5616], ["N", 0.8962, 0.102, 0.853], ["Al", 0.4803, 0.0596, 0.495], ["O", 0.0905, 0.9156, 0.758], ["Al", 0.2682, 0.3179, 0.7745], ["Al", 0.6794, 0.9777, 0.4357], ["O", 0.3951, 0.8159, 0.3469], ["O", 0.1873, 0.101, 0.3955], ["Al", 0.9714, 0.2171, 0.354], ["Al", 0.0452, 0.7409, 0.7804], ["O", 0.297, 0.6756, 0.6934], ["Al", 0.3467, 0.5544, 0.3194], ["O", 0.4277, 0.2654, 0.6481], ["Al", 0.3535, 0.3619, 0.6099], ["Al", 0.1665, 0.237, 0.2742], ["O", 0.1399, 0.1767, 0.8094], ["Al", 0.3722, 0.5758, 0.6994], ["O", 0.2896, 0.423, 0.6626], ["O", 0.3083, 0.3927, 0.2988], ["O", 0.8848, 0.5804, 0.3356], ["O", 0.126, 0.4341, 0.4863], ["N", 0.7005, 0.3011, 0.6138], ["O", 0.0328, 0.7807, 0.5505], ["O", 0.3407, 0.9425, 0.9138], ["O", 0.3228, 0.9753, 0.6979], ["Al", 0.2254, 0.4649, 0.4268], ["Al", 0.6629, 0.6364, 0.7149], ["O", 0.5603, 0.6306, 0.4899], ["Al", 0.461, 0.0834, 0.8791], ["Al", 0.8705, 0.0803, 0.6775], ["O", 0.2274, 0.5426, 0.3651], ["Al", 0.2237, 0.6937, 0.3783], ["O", 0.4634, 0.3196, 0.3644], ["O", 0.8341, 0.4246, 0.7149], ["O", 0.4733, 0.5758, 0.3699], ["O", 0.1019, 0.91, 0.2971], ["Al", 0.2057, 0.8259, 0.5604], ["O", 0.0673, 0.1764, 0.4903], ["Al", 0.8033, 0.1937, 0.8513], ["O", 0.9185, 0.5594, 0.6282], ["Al", 0.1141, 0.3387, 0.6779], ["O", 0.0295, 0.1803, 0.6468], ["Al", 0.5442, 0.3601, 0.8488], ["Al", 0.925, 0.9598, 0.8604], ["O", 0.0547, 0.5721, 0.4175], ["O", 0.3138, 0.1958, 0.7469], ["O", 0.6777, 0.5103, 0.6809], ["Al", 0.9792, 0.1755, 0.7887], ["Al", 0.9114, 0.8302, 0.5371], ["O", 0.1085, 0.3136, 0.7454], ["O", 0.0923, 0.9712, 0.6503], ["Al", 0.3648, 0.1547, 0.3891], ["O", 0.049, 0.4431, 0.6569], ["Al", 0.2116, 0.9167, 0.8732], ["Al", 0.0851, 0.0854, 0.6095], ["O", 0.8406, 0.1161, 0.4019], ["O", 0.2148, 0.227, 0.5757], ["Al", 0.6065, 0.9123, 0.5407], ["O", 0.6588, 0.3454, 0.8011], ["O", 0.8053, 0.7949, 0.891], ["O", 0.359, 0.5026, 0.76], ["Al", 0.4224, 0.9595, 0.3852], ["O", 0.1509, 0.7178, 0.3213], ["Al", 0.7698, 0.6829, 0.8336], ["O", 0.2776, 0.8299, 0.4238], ["O", 0.7598, 0.9888, 0.4991], ["O", 0.8588, 0.8487, 0.8041], ["N", 0.5173, 0.9179, 0.4803], ["Al", 0.1455, 0.8709, 0.6796], ["Al", 0.7993, 0.4615, 0.8435], ["Al", 0.9198, 0.475, 0.3723], ["Al", 0.7552, 0.207, 0.3854], ["O", 0.341, 0.97, 0.5353], ["Al", 0.3205, 0.7844, 0.283], ["H", 0.6749, 0.4725, 0.2842], ["H", 0.0948, 0.3761, 0.2344], ["H", 0.3503, 0.6182, 0.2281], ["H", 0.6015, 0.5566, 0.2674], ["H", 0.6011, 0.9861, 0.8637], ["H", 0.2202, 0.7301, 0.8336], ["H", 0.4586, 0.6574, 0.8919], ["H", 0.7941, 0.7666, 0.927]]}, "definitions": "The barrier for holes is the channel's valence edge less the insulator's, and that for electrons is the insulator's conduction edge less the channel's. By our own rule, the glass's valence edge passes over one filled level for every 20 anions, which in oxides usually puts it 0.2 to 0.7 eV under the highest, and with nitrogen can put it further. Its conduction edge passes over up to as many empty levels that are spread over fewer than ten atoms.", "run_times": ["r²SCAN and HSE06 on the channel in our DFT code, 2 runs (3 to 12 atoms): 10 to 58 s each on 16 vCPUs (AMD EPYC).", "melt, quench and vibrations of the glass with PET-MAD, 6 runs (124 atoms): 1,336 to 3,092 s each on 4 vCPUs (AMD EPYC, Intel Xeon).", "r²SCAN relaxation of the glass in our DFT code, 6 runs (124 atoms): 96 to 401 s each on 16 vCPUs (AMD EPYC, Intel Xeon).", "levels of the glass in our DFT code, once with HSE06 and twice with dielectric-dependent PBE0, 6 runs (124 atoms): 102 to 258 s each on 16 vCPUs (AMD EPYC, Intel Xeon).", "melt and quench of the film with PET-MAD, 16 runs (160 atoms): 1,714 to 3,637 s each on 4 vCPUs (AMD EPYC).", "relaxation of the sheet on the film with PET-MAD and D3, 16 runs (196 atoms): 605 to 812 s each on 4 vCPUs (AMD EPYC).", "r²SCAN+rVV10 relaxation of the stack in our DFT code, 16 runs (196 atoms): 85 to 133 s each on 16 vCPUs (AMD EPYC, Intel Xeon)."]}